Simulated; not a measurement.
{"formula": "Ba2MnZrSe5", "space_group": "Cmc2_1", "property": "lattice thermal conductivity", "of": {"temperature_K": 600}, "method": {"name": "the phonons' Boltzmann equation with three-phonon, four-phonon and isotope scattering but none by spins, and wave-like tunnelling between branches, on forces from r²SCAN+rVV10", "program": "The DFT code, phono3py 4.13 and FourPhonon 1.3, with our own scripts for the force constants", "known_error": "In our test of r²SCAN near 300 K on 7 crystals with such strongly damped phonons, it was typically a factor of 1.4 from the measured value, and mostly too low. None of those was a metal or a magnet, or held hydrogen."}, "notes": ["The crystal is taken as perfectly ordered, and any mixing of its elements on one kind of site, as in a solid solution, would usually lower the conductivity, and greatly if their masses differ widely.", "The conductivity is a mean over directions, for the perfect lattice as it is at 0 K, whether or not that survives to this temperature.", "The force constants were fitted to the forces in 40 randomly displaced supercells, with Born charges found by perturbation theory with PBEsol+U, on the crystal as relaxed in that, with a U of 3.9 eV on Mn.", "The strongest bonds set the cubic forces' share, which says little of a loosely held atom.", "The carriers' medians are weighted by the heat that each mode carries, and that of the free path needn't be the product of the other two. These medians follow whichever modes still carry the heat, so more scattering can raise them.", "The carriers' speed along a direction is only its part that way, and the figures that name no direction are of the mean.", "Branches are counted from the lowest at each wavevector.", "The phonons' mesh has 390 wavevectors, and a listed mode's share of the heat is that of all its equivalent wavevectors together. The modes nearest Γ also stand for the longer waves that the mesh misses, so their shares, and those of the lowest frequencies, depend on the mesh. The four-phonon rates are sampled at random, so the lifetime and share of a mode that is scattered mostly that way can be far off.", "Tunnelling between branches is in the conductivity, and is left out of the shares of the heat and of the medians.", "An element's sites are numbered in the order in which the structure lists them.", "The heat capacity and the diffusivity too are the vibrations' alone.", "Wavevectors q are in the reciprocal axes of the conventional cell. After ≡ comes the shortest equivalent one.", "The remaining notes are on the crystal's structure and ground state.", "Without a U, the gap in r²SCAN+rVV10 of a compound with moments on an open d shell can be several times too narrow.", "r²SCAN+rVV10 can choose the wrong magnetic order, or give one to a crystal that really has none."], "caution": "Some of these results are doubtful; see the notes after them.", "values": {"conductivity_W_per_m_K": 0.72, "conductivity_by_axis_W_per_m_K": {"a": 1.1, "b": 0.51, "c": 0.54}, "isotopically_pure_conductivity_W_per_m_K": 0.72, "conductivity_in_100_nm_grains_W_per_m_K": 0.64, "conductivity_by_axis_within_one_100_nm_grain_W_per_m_K": {"a": 1.0, "b": 0.45, "c": 0.47}, "frequency_below_which_heat_is_carried_in_100_nm_grains_cm-1": {"50%": 37, "90%": 98}, "percent_of_heat_by_the_lowest_three_branches_in_100_nm_grains": 55, "lattice_thermal_diffusivity_mm2_per_s": 0.49, "isochoric_heat_capacity_MJ_per_m3_K": 1.46, "heat_carriers": {"median_free_path_nm": 9.1, "median_speed_km_per_s": 1.7, "median_lifetime_ps": 4.9, "percent_of_heat_capacity_that_carries_half_the_heat": 0.79}, "heat_carriers_along_the_best_direction": {"median_speed_km_per_s": 1.4, "median_lifetime_ps": 3.6, "percent_of_heat_capacity_that_carries_half_the_heat": 1.0}, "heat_carriers_along_the_worst_direction": {"median_speed_km_per_s": 1.4, "median_lifetime_ps": 9.2, "percent_of_heat_capacity_that_carries_half_the_heat": 0.16}, "frequency_below_which_heat_is_carried_cm-1": {"50%": 32, "90%": 91}, "percent_of_heat_by_frequency_cm-1": {"0 to 20": 29, "20 to 40": 33, "40 to 60": 17, "60 to 80": 8, "80 to 100": 5, "100 to 120": 3, "120 to 140": 1, "over 140": 4}, "percent_of_heat_by_branch": {"1": 22, "2": 20, "3": 19, "4": 7, "5": 5, "6": 2, "7 to 54": 25}, "modes_that_carry_the_most_heat": [{"branch": 3, "at": "q = (0, 0, 1/5)", "equivalent_wavevectors": 2, "frequency_cm-1": 17, "speed_km_per_s": 3.3, "lifetime_ps": 19, "percent_of_heat": 2.9}, {"branch": 3, "at": "q = (0, 1/3, 0)", "equivalent_wavevectors": 2, "frequency_cm-1": 20, "speed_km_per_s": 3.1, "lifetime_ps": 15, "percent_of_heat": 2.4}, {"branch": 2, "at": "q = (1/13, 0, 1/5)", "equivalent_wavevectors": 4, "frequency_cm-1": 17, "speed_km_per_s": 2.1, "lifetime_ps": 19, "percent_of_heat": 2.3}, {"branch": 3, "at": "q = (0, 1/3, 1/5)", "equivalent_wavevectors": 4, "frequency_cm-1": 26, "speed_km_per_s": 3.0, "lifetime_ps": 9.5, "percent_of_heat": 2.3}, {"branch": 3, "at": "q = (1/13, 0, 0)", "equivalent_wavevectors": 2, "frequency_cm-1": 25, "speed_km_per_s": 3.9, "lifetime_ps": 8.6, "percent_of_heat": 2.2}, {"branch": 4, "at": "q = (1/13, 1/3, 1/5)", "equivalent_wavevectors": 8, "frequency_cm-1": 37, "speed_km_per_s": 3.3, "lifetime_ps": 4.1, "percent_of_heat": 2.2}, {"branch": 1, "at": "q = (1/13, 0, 1/5)", "equivalent_wavevectors": 4, "frequency_cm-1": 15, "speed_km_per_s": 1.9, "lifetime_ps": 23, "percent_of_heat": 2.2}, {"branch": 1, "at": "q = (0, 0, 1/5)", "equivalent_wavevectors": 2, "frequency_cm-1": 10, "speed_km_per_s": 1.9, "lifetime_ps": 43, "percent_of_heat": 2.0}], "heat_capacity_weighted_anharmonic_linewidth_percent_of_frequency": 6.7, "cubic_forces_at_classical_thermal_displacements_percent_of_harmonic": 29, "four_phonon_percent_of_heat_carrying_phonons_scattering": 16, "tunnelling_percent_of_conductivity": 31}, "structure": {"cell": {"a": 4.17, "b": 18.48, "c": 13.121}, "sites": [["Ba", "4a", 0, 0.1116, 0], ["Ba", "4a", 0, 0.127, 0.374], ["Mn", "4a", 0, 0.4389, 0.2429], ["Zr", "4a", 0, 0.2073, 0.6682], ["Se", "4a", 0, 0.0603, 0.6372], ["Se", "4a", 0, 0.2873, 0.0334], ["Se", "4a", 0, 0.3059, 0.3102], ["Se", "4a", 0, 0.3483, 0.6835], ["Se", "4a", 0, 0.5007, 0.4077]], "relaxed_in": "r²SCAN+rVV10", "starting_structure": "a calculated one from the Alexandria database"}, "ground_state": {"method": "r²SCAN+rVV10", "program": "dft", "energy_above_hull_meV_per_atom": 27, "magnetic_order": "antiferromagnetic"}, "notes_on_the_results": {"notes": ["The forces are those of the antiferromagnetic state that was calculated, at 0 K. Its spins then have less symmetry than the crystal, so the fit averages the force constants over their domains, and misses the harmonic forces by 0.3%. Heat that the spins carry is left out, and so is their scattering of phonons. That scattering would lower the lattice's part, above all where the spins are disordered. In our test at 300 K, MnF₂, MnO and MnTe, and NiO and Fe₂O₃ with a U, came out at 0.7 to 1.4 times their measured conductivities, but Cr₂O₃ at 3.4 times.", "The conductivity would be 14% higher without four-phonon scattering, and 2% lower in the relaxation-time approximation.", "Our own correction for the longest sound waves, which phono3py's mesh samples poorly, gives 10% of the conductivity.", "The grains' walls are taken to scatter every phonon. The conductivity in grains includes 0.22 W/(m K) of tunnelling, which was calculated again with the walls' scattering added to the modes' widths. The values by axis within one grain include tunnelling.", "Tunnelling isn't calculated again for the mean values without four-phonon scattering and with one isotope of each element, but is held at 0.22 W/(m K).", "By the fitted force constants, the lowest optical mode at Γ is 34 cm⁻¹, with 50% of its kinetic energy on Se (17% on Se1 and 15% on Se2), 35% on Ba (20% on Ba1 and 14% on Ba2) and 10% on Zr; and the lowest mode of the waves that double the cell, at the zone-boundary point q = (1, 0, 0) ≡ (0, 1, 0), is 22 cm⁻¹, moving the atoms mostly along c, with 50% of its kinetic energy on Ba (29% on Ba2 and 21% on Ba1), 36% on Se (13% on Se4 and 12% on Se2) and 12% on Zr. Under 40 cm⁻¹ the fit can be off by tens of cm⁻¹, and can hide a weak instability. A mode can be low because its atoms are heavy, so these shares needn't show which atom is held most loosely.", "At 600 K its phonons are strongly damped. Heat then also shifts their frequencies, which is left out, and can change the value by a third or more.", "A separate calculation of its harmonic spectrum, by frozen waves, found no imaginary mode at its own wavevectors."]}, "run_times": {"this_property": ["Drawing of randomly displaced supercells: 2 s on 4 vCPUs (AMD EPYC).", "r²SCAN+rVV10 single point, 44 runs (spin-polarised): from 35 s (108 atoms, 2 k-points) to 11 min (180 atoms, 2×2×2 k-mesh) on 16 vCPUs, summing to 1.9 h.", "PBEsol+U single point, 3 runs (36 atoms, spin-polarised): from 20 s (12 k-points) to 84 s (48 k-points) on 16 vCPUs (Intel Xeon), summing to 2.5 min.", "PBEsol+U relaxation (36 atoms, 24 k-points, spin-polarised, 7 steps): 2.0 min on 16 vCPUs (Intel Xeon).", "PBEsol+U single point with band energies, 2 runs (36 atoms, 40 k-points, spin-polarised): 2.6 min (bands at 25 k-points) and 5.2 min (bands at 78 k-points) on 16 vCPUs (Intel Xeon).", "PBEsol+U DFPT permittivity and Born charges with their ground state (36 atoms, 40 k-points, further k-points of its own for the field's response, spin-polarised): 15 min on 16 vCPUs (Intel Xeon).", "phono3py and FourPhonon, phonon Boltzmann transport with three-phonon scattering and randomly sampled four-phonon processes, after a fit of force constants to given forces (18 atoms, 390 three-phonon q-points): 4.0 min on 16 vCPUs (AMD EPYC).", "Together these used 39 vCPU-hours."]}}